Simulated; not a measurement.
{"step": "Ti(N(CH3)2)3(Cp)* → Ti(N(CH3)2)3* + (Cp)*", "covered_by": "N(CH3)2*, 6 in the cell, or 3.3 a nm²", "abbreviations": {"Cp": "cyclopentadienyl, C5H5"}, "face": "C54-TiSi₂(111)", "about": "Part of a network of reactions for the thermal atomic layer deposition of TiSi2 on itself. The slab was cut from the crystal at rev-vdW-DF2's lattice (a = 4.805, b = 8.267, c = 8.541 Å), and is 6.9 Å thick, with its lowest 42% of atoms held and Si outermost. In rev-vdW-DF2 it had the lowest surface energy of 26 endings of 9 low-index faces that aren't polar, each in its smallest cell, at chemical potentials midway between those of the film's equilibria with its two neighbouring solids. In rev-vdW-DF2's tests of this slab with Cl, CO and an adatom, a finer k-mesh than the energies' moved an energy of adsorption by up to 0.01 eV (1.1%), a wider cell (where the site was the same) by 0.006 eV (0.5%), and more held layers by 0.04 eV (3.5%), where the percentages are of those energies' mean size. The film is taken to be this form of the crystal, though it may grow in another, or be amorphous.", "method": "Plane-wave PAW DFT in our DFT code. rev-vdW-DF2 made the structures and vibrations, from starts that learned potentials proposed, and r²SCAN+rVV10, optB88-vdW and RPBE are single points on those structures. optB88-vdW is close kin to rev-vdW-DF2, so their agreement shows little. RPBE has no dispersion, so it binds large fragments too weakly, to the slab and to each other. A star marks what is adsorbed. Energies are electronic, with no zero-point energy unless they say so. PET-MAD ran with D3 dispersion. The slab is Ti32Si64, with its lowest 40 atoms held, in a cell of 1.82 nm² by 30 Å, with a dipole correction. Its k-mesh is 2×2 shifted for structures and 2×2 shifted for energies, which are extrapolated from a Gaussian smearing of 0.2 eV. Each energy had a search for lower electronic states. rev-vdW-DF2's also tested for a magnet, and the other methods have spin only where it found one. In a bond or a structure the slab's atoms are marked (s) and the layer's (l), and z is from the slab's highest atom under the layer alone. Atoms count as bonded within 1.22 times the sum of their covalent radii plus 0.1 Å, and hollows of different stacking aren't told apart. Wavenumbers are with the slab held still, so by the reduced mass the stretch of a bond to one of its atoms is too low, by up to about half where that atom is much the lighter. The layer is held still too, so the stretch of a heavy atom's bond to one of its light atoms can be several times too low. The layer's copies are spectators, and whatever the equation names is added to them. Every structure has that same count, which stay whole on the slab but are arranged anew, and its energy is taken against the layer alone, as its own search arranged it, which needn't be the lowest way. What is added can squeeze the spectators into the rest of a small cell, which can cost more than on a wide face at this coverage. Only a metal atom that is added, bare or in a complex, may bond to spectators, and not if one of its ligands is their like. Any other bond to one counts as another species, and so as another step. Whether such a layer would form, or last at a process's temperature, isn't tested here. Each reactant and product is at its lowest found, in a cell of its own with the whole layer. But Ti(N(CH3)2)3(Cp)* was sought by landing the free molecule, so a lower form may lie behind a barrier. A path may pass through such a form, and the values still count from the given one.", "the_layer_alone_in_rev-vdW-DF2": {"copies_by_their_bonds": {"N to 1 Si and 1 Ti": 5, "N to 1 Si": 1}}, "search": "The learned potential PET-MAD began 32 scans, tried tops in 160 further arrangements of the spectators, and refined the lowest. DFT tried 2 of its lowest paths, and a lower one may exist. Moves between sites, of the spectators too, are taken to be faster than the step.", "known_errors": ["Against 15 barriers of small molecules on Ru, Rh, Ir and NiAl, derived from measurements (three are those of functionals that match molecular beams, one of them RPBE), the mean absolute error was 0.41 eV (46% of the mean size) in rev-vdW-DF2, 0.50 (55%) in r²SCAN+rVV10, 0.35 (39%) in optB88-vdW and 0.16 (18%) in RPBE. On average rev-vdW-DF2 put the 7 from the gas 0.56 eV (77%) too low, the 5 splittings on the surface 0.29 eV (31%) too low and the 3 recombinations 0.28 eV (22%) too high. In rev-vdW-DF2, 29 differences between them of over 0.2 eV (0.87 on average) were 58% off, and 86% had the right sign. So rev-vdW-DF2 missed our pass mark (0.2 eV and 25%, with differences under 50% off and 85% right in sign). RPBE met it. Trends between faces are barely tested. No measured case had a halogen, a precursor or a large ligand, or was on Mo or a silicide.", "In all 26 whole reactions that were checked against tabulated enthalpies (of metal halides, carbonyls and RuO₄), all four methods put the way from the gaseous precursor to the film too far uphill, by a mean 1.6 to 1.9 eV a molecule (47% to 57% of the mean size). Their spread doesn't show this error, and how it's shared among the steps is unknown.", "That check is of clean faces. Among spectators only two values were checked, water's binding among O on Ru and CO's barrier to burning among O on Rh (with 0.44 of a layer, against the measured 0.5), and the mean absolute error was 0.18 eV (20% of the mean size) in rev-vdW-DF2, 0.33 (37%) in r²SCAN+rVV10, 0.18 (21%) in optB88-vdW and 0.27 (30%) in RPBE. These are too few for a pass.", "A lower arrangement may exist. A fragment that is no step's reactant has seldom had such a start.", "Of 161 random states and tops on covered faces, a search twice as long from another seed found one lower by over 0.1 eV for 29 (18%), by 1.12 eV at most, and only a higher one for 25. It found one for 1 of the 2 that had none.", "In 14 random cases with no spin in the narrower cells, VASP's r²SCAN+rVV10 gave the saddles' heights over their two ends within 0.008 eV of this program's on average (1.0% of their mean size), and 0.04 eV at worst."], "outcome": "The top is a saddle that was converged on DFT's forces, with a negative curvature along its mode. DFT relaxations from its two sides gave the structures before and after it. Those could stop at 0.05 eV/Å, so either may be a shelf and no true minimum.", "top_above_the_reactants_eV": {"covered": {"rev-vdW-DF2": 2.41, "r²SCAN+rVV10": 2.44, "optB88-vdW": 2.28, "RPBE": 3.86, "range": "1.58 eV, 58% of their mean size (0.16 eV without RPBE)"}, "clean": {"rev-vdW-DF2": 1.17, "r²SCAN+rVV10": 1.27, "optB88-vdW": 1.17, "RPBE": 1.32}}, "top_above_the_free_molecule_eV": {"covered": {"rev-vdW-DF2": 1.71, "r²SCAN+rVV10": 1.68, "optB88-vdW": 1.32, "RPBE": 4.3, "range": "2.98 eV, 132% of their mean size (0.39 eV without RPBE)", "signs": "agree"}, "clean": {"rev-vdW-DF2": -0.07, "r²SCAN+rVV10": -0.09, "optB88-vdW": -0.21, "RPBE": 1.8}}, "rise_of_the_top_from_the_clean_face_eV": {"rev-vdW-DF2": 1.78, "r²SCAN+rVV10": 1.77, "optB88-vdW": 1.53, "RPBE": 2.51, "range": "0.98 eV, 52% of their mean size (0.25 eV without RPBE)", "signs": "agree"}, "rates": {"about": "By transition-state theory, at kT/h over the highest in free energy of the top and the two sides, with no tunnelling, diffusion or count of equivalent paths. Where two fragments meet, a constant is per site, and is to be multiplied by both coverages. The adsorbate's atoms vibrate harmonically on a rigid slab, with imaginary modes and those under 50 cm⁻¹ raised to that, which understates the entropy of what is loosely bound. They leave out the layer's own vibrations and the entropy of its arrangements. The products apart have no energy here, so no rise to them is counted.", "°C": [200, 300, 400], "forward": {"rev-vdW-DF2_zero_point_change_to_the_top_eV": -0.03, "rev-vdW-DF2_prefactor_over_the_top_at_300_°C_per_s": "3.2e+11", "log10_rate_constant_per_s": {"rev-vdW-DF2": [-13.8, -9.4, -6.3], "r²SCAN+rVV10": [-14.2, -9.7, -6.5], "optB88-vdW": [-12.5, -8.3, -5.4], "RPBE": [-29.3, -22.2, -17.2], "range": [16.8, 13.9, 11.8], "range_without_RPBE": [1.7, 1.4, 1.1]}}, "from_the_gas": {"about": "Of an ideal gas that is trapped at every collision, and then either leaves or takes this step, on 15 sites a nm². It assumes a free way to where the path begins, which may be a ready hole in the layer, so the real chance may be orders of magnitude lower.", "collisions_per_site_and_s_at_10_Pa": [5200.0, 4700.0, 4300.0], "log10_chance_per_collision_if_the_way_in_is_free": {"rev-vdW-DF2": [-25.6, -22.2, -19.9], "r²SCAN+rVV10": [-25.3, -22.0, -19.6], "optB88-vdW": [-21.4, -18.8, -16.9], "RPBE": [-53.2, -45.0, -39.2], "range": [31.8, 26.2, 22.3], "range_without_RPBE": [4.2, 3.4, 3.0]}}}, "in_rev-vdW-DF2": {"apart": {"Ti(N(CH3)2)3(Cp)*": "it lies clear of the slab"}, "along_the_path": {"before": {"eV_against_the_top_on_the_structures_mesh": -2.31, "parting_Ti1–C33_Å": 2.45, "bonded": "it lies clear of the slab"}, "top": {"eV_against_the_top_on_the_structures_mesh": 0.0, "parting_Ti1–C33_Å": 3.21, "bonded": "Ti to 1 Si; C to 1 Si (×2)"}, "after": {"eV_against_the_top_on_the_structures_mesh": -0.21, "parting_Ti1–C33_Å": 4.31, "bonded": "Ti to 1 Si; C to 1 Si"}}, "at_the_top": {"bonds_to_the_slab_Å": {"Ti1–Si(s)": [3.05], "C35–Si(s)": [2.35], "C37–Si(s)": [2.42]}, "own_bonds_Å": {"Ti1–N6": 1.89, "C2–N6": 1.45, "N6–C7": 1.45, "Ti1–N15": 1.91, "C11–N15": 1.45, "N15–C16": 1.45, "Ti1–N24": 1.9, "C20–N24": 1.45, "N24–C25": 1.45, "C29–C31": 1.41, "C31–C33": 1.4, "C33–C35": 1.43, "C29–C37": 1.4, "C35–C37": 1.46}, "bader_charge_e": -0.04, "bader_charges_e": {"Ti1": 1.8, "C2": 0.31, "N6": -1.09, "C7": 0.36, "C11": 0.35, "N15": -1.1, "C16": 0.32, "C20": 0.33, "N24": -1.09, "C25": 0.36, "C29": -0.06, "C31": -0.05, "C33": -0.11, "C35": -0.26, "C37": -0.17}, "work_function_eV": {"the_layer_alone": 3.26, "with_it": 2.98}, "wavenumbers_cm-1": "56i 47 60 65 68 84 88 99 105 107 121 135 138 140 155 159 164 183 186 202 207 214 219 226 276 283 298 314 327 339 352 362 367 552 560 576 578 588 698 709 794 811 818 855 882 939 946 954 963 1000 1034 1042 1046 1054 1055 1057 1060 1061 1103 1105 1106 1114 1146 1151 1153 1221 1231 1236 1241 1311 1336 1380 1383 1386 1395 1403 1406 1411 1413 1415 1417 1423 1429 1430 1433 1436 1437 1441 1449 1454 1462 2837 2851 2858 2860 2863 2866 2875 2887 2892 2900 2901 2925 2933 2955 2964 3009 3025 3034 3041 3093 3108 3145 3185", "to_the_nearest_spectators_Å": ["H3–H(l) 2.08", "H17–H(l) 2.10", "H19–H(l) 2.10"], "structure_Å": "Ti1 0.00 0.00 3.05; C2 2.79 -0.02 2.65; H3 3.52 0.44 3.34; H4 3.33 -0.73 1.99; H5 2.39 0.77 2.00; N6 1.73 -0.67 3.39; C7 2.23 -1.51 4.47; H8 2.74 -0.89 5.23; H9 1.40 -2.04 4.96; H10 2.96 -2.25 4.10; C11 1.21 2.09 4.92; H12 1.36 3.18 4.77; H13 2.15 1.58 4.69; H14 0.98 1.93 6.00; N15 0.12 1.59 4.10; C16 -1.12 2.28 4.40; H17 -1.07 3.35 4.13; H18 -1.35 2.22 5.49; H19 -1.96 1.82 3.86; C20 -1.16 -2.51 3.72; H21 -0.83 -2.61 2.67; H22 -0.57 -3.24 4.32; H23 -2.22 -2.81 3.76; N24 -0.97 -1.15 4.20; C25 -1.50 -0.97 5.53; H26 -1.28 0.04 5.90; H27 -1.05 -1.70 6.24; H28 -2.60 -1.12 5.55; C29 -4.65 -0.65 2.91; H30 -5.50 -0.89 3.55; C31 -4.06 0.62 2.75; H32 -4.44 1.54 3.19; C33 -2.96 0.52 1.90; H34 -2.38 1.36 1.51; C35 -2.86 -0.84 1.46; H36 -1.94 -1.32 1.08; C37 -3.93 -1.56 2.12; H38 -4.02 -2.64 2.18; Si(s) 0.18 0.19 0.01; Si(s) -4.36 -1.41 -0.26; H(l) 5.58 0.60 3.04; H(l) 0.19 3.73 2.49; H(l) -3.31 3.35 3.37"}}, "notes": ["Ti(N(CH3)2)3(Cp)* is bound differently on the clean face (N to 1 Si), so the two faces' values are of unlike states.", "The two faces' tops are bound in unlike ways, so their difference includes a change of path.", "In RPBE the reactant lies above the free molecule at this structure, so barriers and rates from that state mean little there."], "run_times": ["a search for a fragment's layers with the learned potential PET-MAD (222 atoms): 10,465 s on 16 vCPUs (Intel Xeon).", "anneals by molecular dynamics, and relaxations with a learned potential, and not DFT (150 atoms): 163 s on one shared H100.", "relaxations with a learned potential, and not DFT (150 atoms): 2 s on one shared H100.", "rev-vdW-DF2 relaxation of a slab in our DFT code, 5 runs (150 atoms): 126 to 1,445 s each on 16 vCPUs (AMD EPYC, Intel Xeon).", "rev-vdW-DF2 single point on a slab in our DFT code, with a search for lower electronic states, 4 runs (150 to 188 atoms): 87 to 484 s each on 16 vCPUs (AMD EPYC, Intel Xeon).", "a search for a fragment's poses with the learned potential PET-MAD (134 atoms): 1,696 s on 16 vCPUs (AMD EPYC).", "a search for a step's saddles with the learned potential PET-MAD, 2 runs (134 to 188 atoms): 4,069 to 8,730 s each on 16 vCPUs (AMD EPYC).", "a search for a fragment's poses among spectators with the learned potential PET-MAD (188 atoms): 978 s on 16 vCPUs (AMD EPYC).", "rev-vdW-DF2 search for a saddle and its ends in our DFT code, with the learned potential PET-MAD choosing the steps (188 atoms): 2,740 s on 16 vCPUs (Intel Xeon).", "r²SCAN+rVV10 single point on a slab in our DFT code, with a search for lower electronic states, 2 runs (150 to 188 atoms): 143 s each on 16 vCPUs (AMD EPYC).", "optB88-vdW single point on a slab in our DFT code, with a search for lower electronic states, 2 runs (150 to 188 atoms): 82 to 191 s each on 16 vCPUs (AMD EPYC, Intel Xeon).", "RPBE single point on a slab in our DFT code, with a search for lower electronic states, 2 runs (150 to 188 atoms): 43 to 58 s each on 16 vCPUs (AMD EPYC, Intel Xeon).", "rev-vdW-DF2 force constants of an adsorbate by finite differences in our DFT code, 7 runs (188 atoms): 956 to 2,122 s each on 16 vCPUs (AMD EPYC, Intel Xeon)."]}